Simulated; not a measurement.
{"formula": "Sr2CaBN3", "space_group": "P4/mmm", "property": "point defect", "of": {"defect": "C on N's site", "site": ["N", "2h", 0.5, 0.5, 0.3392]}, "method": {"name": "DD-RSH-CAM supercell at one k-point, with the atoms held where r²SCAN left them after a search in PBEsol, and corrected for its size", "program": "VASP 6.6.1, with our DFT code for the band gap and the permittivities, and pydefect 0.10.1 for the correction", "known_error": "Four deep acceptors' levels were 0.4 to 1.2 eV deeper than measured."}, "notes": ["The remaining notes are on the crystal's structure and ground state.", "The gap in r²SCAN is typically 20 to 30% too narrow, by our tests."], "caution": "Some of these results are doubtful; see the notes after them.", "structure": {"cell": {"a": 3.716, "c": 8.379}, "sites": [["Sr", "2g", 0, 0, 0.2849], ["Ca", "1c", 0.5, 0.5, 0], ["B", "1d", 0.5, 0.5, 0.5], ["N", "1a", 0, 0, 0], ["N", "2h", 0.5, 0.5, 0.3392]], "relaxed_in": "r²SCAN", "starting_structure": "a calculated one, made by putting other elements into a structure from the Materials Project or the Crystallography Open Database and relaxing it with the learned potential PET-OMat"}, "values": {"stable_charges": null, "transition_levels": null}, "ground_state": {"method": "r²SCAN", "program": "our DFT code", "energy_above_hull_meV_per_atom": 18, "magnetic_order": "none"}, "notes_on_the_results": {"notes": ["Charges from +1 to −1 were calculated, in a supercell of 56 atoms whose images lie 10.5 Å apart. There, at one mean-value k-point, away from Γ, VASP relaxed eight defect structures with PBEsol, and then, with r²SCAN, the best at each charge that the defect held. A relaxation stops, often at its first step in the second functional, once it is predicted to gain under 4 meV more in the first or 8 meV in the second, and that gain is counted. One that runs out of steps may have up to 50 meV left. The size correction (after Kumagai and Oba) uses a static permittivity of 24 to 124 by axis. Of two sites it is on the one that is lowest at a charge of −1, by 0.93 eV in PBEsol. Its other charges were started only there, and on another site its levels may differ.", "VASP then ran DD-RSH-CAM on two of the defect's structures and on the perfect cell, with the atoms held. Those are the states that were stable in r²SCAN or might become so, and the hybrid hasn't tested any other charge. The valence-band top is the perfect cell's highest level, moved by r²SCAN's step from its k-point to the true top, and the gap of 2.2 eV is DD-RSH-CAM's by our DFT code. DD-RSH-CAM's share of exact exchange falls from 100% at short range to 20% at long range, which is the inverse of the crystal's electronic permittivity, and is half way between at 0.4 Å.", "Its levels in DD-RSH-CAM aren't settled, since at a charge of 0 a carrier has a wide orbital, which in so small a cell gains up to 0.4 eV too much by exchange with itself.", "Counting from the valence-band top, the study from r²SCAN's energies, in HSE06's gap of 1.7 eV, has (0/−1) shallow, under 0.01 eV from the valence-band top by a hydrogen-like model.", "These further numbers aren't settled. By DD-RSH-CAM's own states, at 0 and −1, (0/−1) lies 0.40 eV above the valence-band top. The energy of so spread a hole depends on the cell. At its one k-point, the perfect crystal's highest filled level lies 0.13 eV below the valence-band top, and the hole gains up to 0.37 eV by exchange with itself."]}, "run_times": {"this_property": ["Our DFT code, r²SCAN DFPT permittivity and Born charges with their ground state (7 atoms, 196 k-points, further k-points of its own for the field's response): 12 s on 16 vCPUs (AMD EPYC).", "Our DFT code, RPA@r²SCAN dielectric matrix at one q-point with its ground state (7 atoms, 9 k-points, 1,038 empty bands, 150 eV screening cutoff): 21 s on 16 vCPUs (Intel Xeon).", "Our DFT code, DD-RSH-CAM single point (7 atoms, 128 k-points): 37 s on 16 vCPUs (Intel Xeon).", "Our DFT code, DD-RSH-CAM's screened stand-in single point with band energies (7 atoms, 128 k-points, bands at 1 k-point): 47 s on 16 vCPUs (Intel Xeon).", "Our DFT code, r²SCAN single point (7 atoms, 72 k-points): 5 s on 4 vCPUs (AMD EPYC).", "Our DFT code, HSE06 single point with band energies (7 atoms, 128 k-points, bands at 1 k-point): 24 s on 16 vCPUs (AMD EPYC).", "Our DFT code, r²SCAN single point with band energies (7 atoms, 216 k-points, bands at 4 k-points): 5 s on 4 vCPUs (AMD EPYC).", "Our DFT code, r²SCAN DFPT Γ-point phonons, permittivity and Born charges with their ground state (7 atoms, 196 k-points, further k-points of its own for the field's response): 16 s on 16 vCPUs (AMD EPYC).", "Our DFT code, r²SCAN DFPT Γ-point phonons with their ground state (7 atoms, 768 k-points): 27 s on 16 vCPUs (AMD EPYC).", "pydefect, finite-size charge corrections, 10 runs: 2 to 4 s each on 4 vCPUs, summing to 28 s.", "Its runs, timed or not, include those on the perfect crystal, and the semilocal search for the defect's structures."]}}